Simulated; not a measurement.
{"formula": "CaCu3Fe2Sb2O12", "space_group": "Pn-3", "property": "effective masses", "method": {"name": "r²SCAN+U without spin–orbit coupling or phonons, as the bare bands' conductivity masses, averaged over each edge's carriers at 300 K", "program": "The DFT code and BoltzTraP2 26.3.1"}, "notes": ["The distance to the next band is the least at one k-point, among the states within 0.1 eV of the edge.", "A density-of-states mass is that of one band with both spins which would hold as many carriers.", "The moments are held in their order, which a real crystal may have lost at 300 K. Another order, even of nearly the same energy, can halve or double a heavy mass.", "These masses can depend strongly on the U, and with the same U two codes differed by a quarter in one of our tests. Real carriers in such a crystal may hop as small polarons, which are left out.", "Coordinates of k are in the reciprocal axes of the conventional cell.", "The remaining notes are on the crystal's structure and ground state.", "r²SCAN binds monovalent Cu in oxides too weakly against divalent Cu and the metal, by about 0.1 eV for each Cu atom in our test against measurement. So it makes Cu₂O unstable against CuO and Cu, though the real one is stable.", "r²SCAN+U can choose the wrong magnetic order, or give one to a crystal that really has none."], "caution": "Some of these results are doubtful; see the notes after them.", "structure": {"origin_choice": 2, "cell": {"a": 7.506}, "sites": [["Ca", "2a", 0.25, 0.25, 0.25], ["Cu", "6d", 0.25, 0.75, 0.75], ["Fe", "4b", 0, 0, 0], ["Sb", "4c", 0.5, 0.5, 0.5], ["O", "24h", 0.0554, 0.5753, 0.7524]], "relaxed_in": "r²SCAN+U (U = 2.5 eV on Fe)", "starting_structure": "a calculated one from the Materials Project"}, "values": {"electron_mass_mₑ": 17, "electron_density_of_states_mass_mₑ": 20, "effective_density_of_conduction_states_at_300_K_per_cm3": 2.3e+21, "conduction_bottom_at": "near k = (0.5, 0.5, 0.27)", "distance_to_the_next_conduction_band_of_its_spin_eV": 0.0, "distance_to_the_conduction_bottom_of_the_other_spin_eV": 0.06, "hole_mass_mₑ": 4.1, "hole_density_of_states_mass_mₑ": 3.6, "effective_density_of_valence_states_at_300_K_per_cm3": 1.7e+20, "valence_top_at": "R", "distance_to_the_next_valence_band_of_its_spin_eV": 0.0, "distance_to_the_valence_top_of_the_other_spin_eV": 0.31}, "ground_state": {"method": "r²SCAN+U", "program": "dft", "energy_above_hull_meV_per_atom": 21, "magnetic_order": "ferrimagnetic"}, "notes_on_the_results": {"notes": ["Two bands of one spin meet at the conduction bottom.", "Three bands of one spin meet at the valence top.", "HSE06 puts the conduction bottom at Γ, so the electrons' masses may differ from these.", "The gap of these bands, 1.76 eV, is well under HSE06's, 3.20, but HSE06 can overstate the gaps of such compounds, so either may be the nearer.", "The remaining notes are on the crystal's structure and ground state.", "The crystal has moments on Cu, which has no U, and in our tests on such compounds the gap in r²SCAN+U was typically a third of HSE06's."], "on_the_method": {"known_error": "We have no test on magnets or on bands as narrow as its electrons' and holes', whose masses depend strongly on the functional and the U, and whose real carriers often hop as small polarons."}}, "run_times": {"this_property": ["r²SCAN+U single point with band energies, 7 runs (40 atoms, 5×5×5 k-mesh, spin-polarised): from 27 s (bands at 15 k-points) to 4.7 min (bands at 160 k-points) on 16 vCPUs, summing to 14 min.", "BoltzTraP2, band interpolation and Boltzmann transport (40 atoms, 26 bands, 84 irreducible k-points): 7 s on 4 vCPUs (Intel Xeon).", "Together these used 3.6 vCPU-hours."]}}